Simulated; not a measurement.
{"material": "amorphous Sb₃₈Ge₂₃S₃₉", "family": "selector and phase-change alloys", "design": {"base": "Sb", "second": "Ge", "second_percent": 23, "third": "S", "third_percent": 39, "fourth": null, "fourth_percent": 0}, "nominal_atomic_percent": {"Ge": 23.0, "S": 39.0, "Sb": 38.0}, "method": "One cell of this glass, which learned potentials quenched from the melt and DFT then relaxed. One cell's values scatter about the glass's. The melts were cooled under a load, which was chosen to bring six trial glasses near their measured densities. So fast a quench leaves more disorder than a real glass has, and the composition may really crystallise or unmix. VASP then calculated the cells in r²SCAN+rVV10 at one k-point, without spin. A cell counts as relaxed if no force is over 0.15 eV/Å. A learned potential proposes how the ions follow a strain or a field, and directions in which it slides are pinned. That can leave one cell's modulus a fifth too high. The moduli are Voigt's averages, an upper bound. Neighbours are counted within 0.4 Å of the sum of their covalent radii but not across four-membered rings, and their means are over the atoms. The mean bond length averages each kind of bond's median. The formation energy is from the elements' crystals and molecules, whose runs had their own cutoff and k-meshes, with no correction. The electrons' responses are plain r²SCAN's. The spectrum is of independent electrons on a finer mesh, with the empty bands raised by HSE06's shift. Tauc's line is fitted where α is 100,000 to 400,000 per cm. The index is at 1550 nm, from that spectrum alone. The index leaves out the defects' absorption, below the Tauc gap or under 0.25 eV in r²SCAN. A nearly gapless cell's index can be a fifth from the others'.", "check_against_measurements": {"summary": "Against measurements on chalcogenide films and glasses, this method's mean error, and its root-mean-square error in a change, were: density 3% low and 4% (32 cases, and 1 with no value); Young's modulus 14% low and 20% (32 cases); index 7% high and 11% (18 cases); dielectric constant κ 4% high and 24% (8 cases, and 2 with no value); Tauc gap 22% low and 29% (27 cases). Over amorphous materials of all sorts, they were 1% high and 2% for 50 bond lengths, and 1% high and 13% for 53 coordination numbers. Between like materials the Tauc gap did no better than predicting no change. There were too few cases to judge dielectric constant κ. No formation energy or thermal conductivity was compared.", "properties": {"density": {"bar": "met", "least_change_taken_as_resolved": "10%"}, "Young's modulus": {"bar": "missed, with an error in a change of 20%, against a bar of 13% and 44% for predicting no change", "least_change_taken_as_resolved": "22%"}, "refractive index": {"bar": "missed, with an error in a change of 11%, against a bar of 3.5% and 22% for predicting no change", "least_change_taken_as_resolved": "13%"}, "mean bond length": {"bar": "missed, with an error in a change of 2.7% among films, against a bar of 2% and 22% for predicting no change", "least_change_taken_as_resolved": "4%"}, "mean coordination number": {"bar": "missed, with an error in a change of 13% (15% among films), against a bar of 10% and 69% for predicting no change", "least_change_taken_as_resolved": "17%"}}, "failed": {"Tauc gap, between like materials": "an error in a change of 29%, against a bar of 9% and 24% for predicting no change"}}, "atoms_in_the_cell": {"Ge": 23, "S": 39, "Sb": 38}, "density_g_per_cm3": 4.595, "youngs_modulus_gpa": 33.695, "mean_coordination": 2.86, "mean_bond_length_angstrom": 2.546, "formation_energy_ev_per_atom": -0.076, "refractive_index": 4.134, "tauc_gap_ev": 0.549, "bulk_modulus_gpa": 23.93, "shear_modulus_gpa": 13.315, "hse06_gap_between_levels_at_gamma_ev": 0.571, "failures": ["It gave no response to a field. Its Born charges missed their sum rule by over 0.1 e an atom, as a stalled run's can, and it is left out."], "structure_from_the_learned_potential": {"cubic_cell_side_angstrom": 13.856, "positions_angstrom": {"Ge": [[12.629, 1.779, 9.581], [13.093, 8.038, 6.041], [2.141, 11.167, 9.19], [7.49, 8.808, 7.269], [7.435, 2.496, 0.172], [10.485, 12.175, 0.051], [11.73, 5.492, 0.035], [8.03, 6.664, 6.067], [7.249, 9.488, 3.388], [3.77, 12.344, 1.382], [2.561, 7.591, 9.343], [3.736, 2.286, 1.305], [12.405, 2.337, 4.04], [4.486, 2.901, 11.582], [10.823, 7.562, 3.465], [4.282, 11.083, 13.166], [9.603, 2.32, 1.446], [5.915, 3.122, 1.997], [3.357, 7.886, 3.659], [1.609, 11.235, 5.19], [0.56, 6.651, 2.868], [1.963, 1.253, 2.726], [7.025, 5.75, 11.67]], "S": [[3.312, 0.475, 4.374], [11.186, 8.609, 1.536], [0.087, 13.796, 8.921], [9.374, 10.018, 7.428], [9.094, 11.46, 1.638], [8.781, 9.649, 10.852], [12.83, 6.222, 12.122], [6.526, 7.53, 12.938], [5.972, 5.727, 5.84], [3.478, 9.018, 12.994], [6.595, 2.046, 3.831], [0.729, 8.228, 10.402], [8.09, 4.499, 13.241], [3.699, 9.47, 8.82], [6.053, 5.297, 2.358], [5.576, 12.112, 2.734], [13.727, 6.09, 5.032], [13.281, 5.056, 1.646], [2.51, 6.316, 7.52], [9.367, 4.241, 2.58], [12.686, 2.143, 6.303], [12.165, 7.648, 7.93], [12.007, 13.504, 1.07], [2.667, 5.809, 2.942], [2.694, 12.318, 7.256], [3.487, 3.778, 13.491], [4.249, 0.405, 0.165], [5.121, 8.493, 2.304], [9.316, 13.271, 12.346], [0.737, 2.825, 3.717], [6.507, 10.987, 13.154], [3.349, 6.377, 11.054], [1.135, 9.23, 6.326], [11.603, 10.518, 12.969], [8.249, 13.268, 6.067], [13.461, 12.49, 5.018], [8.486, 7.445, 3.885], [6.268, 9.688, 5.517], [11.807, 9.217, 4.637]], "Sb": [[1.18, 12.657, 1.936], [11.859, 12.11, 6.823], [8.524, 1.605, 9.925], [5.983, 12.568, 6.727], [9.652, 7.143, 0.234], [1.132, 9.303, 13.614], [13.523, 9.966, 8.972], [7.099, 12.788, 0.892], [10.819, 0.979, 7.579], [13.626, 4.13, 8.773], [10.161, 5.082, 6.729], [12.481, 11.854, 11.05], [11.055, 3.039, 13.137], [6.476, 1.123, 11.94], [6.475, 9.197, 9.822], [0.77, 3.947, 11.468], [4.79, 6.572, 0.646], [0.965, 12.153, 12.838], [10.702, 0.393, 3.037], [2.431, 1.762, 10.433], [4.375, 7.62, 6.288], [8.999, 6.21, 9.943], [5.104, 1.297, 7.595], [5.052, 4.97, 10.001], [9.299, 11.947, 10.099], [6.322, 12.099, 9.588], [9.509, 11.263, 5.32], [4.496, 2.544, 5.076], [3.356, 12.616, 11.166], [11.311, 4.88, 4.045], [10.374, 3.727, 10.398], [9.02, 2.533, 5.861], [13.252, 1.506, 12.224], [7.201, 3.166, 7.979], [10.881, 7.802, 11.47], [2.38, 3.135, 7.954], [1.163, 0.676, 6.796], [1.163, 9.297, 2.758]]}}, "structure_relaxed_by_dft": {"cubic_cell_side_angstrom": 13.972, "positions_angstrom": {"Ge": [[12.722, 1.837, 9.622], [13.185, 8.173, 6.005], [2.095, 11.232, 9.365], [7.72, 8.922, 7.279], [7.414, 2.526, 0.179], [10.577, 12.08, 0.03], [12.083, 5.57, 0.01], [8.13, 6.779, 6.005], [7.29, 9.598, 3.393], [3.931, 12.471, 1.434], [2.577, 7.683, 9.412], [3.748, 2.267, 1.293], [12.275, 2.246, 4.002], [4.577, 2.935, 11.618], [10.915, 7.708, 3.588], [4.218, 11.118, 13.354], [9.592, 2.219, 1.398], [5.898, 3.13, 2.071], [3.422, 8.025, 3.761], [1.605, 11.38, 5.311], [0.65, 6.765, 2.932], [1.919, 1.266, 2.703], [7.049, 5.826, 11.912]], "S": [[3.167, 0.737, 4.551], [11.308, 8.717, 1.6], [0.054, 13.952, 9.079], [9.609, 10.125, 7.476], [9.117, 11.229, 1.495], [8.88, 9.782, 10.933], [12.823, 6.043, 11.939], [6.564, 7.607, 13.188], [6.035, 5.866, 5.915], [3.394, 9.036, 13.213], [6.534, 2.087, 3.97], [0.661, 8.24, 10.406], [8.082, 4.575, 13.495], [3.72, 9.578, 9.018], [6.055, 5.307, 2.45], [5.735, 12.223, 2.759], [13.724, 6.196, 4.967], [0.095, 5.551, 1.102], [2.711, 6.419, 7.549], [9.264, 4.074, 2.633], [12.933, 2.23, 6.234], [12.251, 7.623, 7.855], [12.041, 13.356, 1.209], [2.748, 5.919, 3.121], [2.748, 12.424, 7.468], [3.62, 3.794, 13.561], [4.383, 0.403, 0.183], [5.172, 8.566, 2.354], [9.435, 13.278, 12.469], [0.283, 2.745, 2.989], [6.452, 11.046, 13.187], [3.253, 6.352, 11.112], [1.123, 9.323, 6.417], [11.761, 10.485, 13.009], [8.398, 13.438, 6.513], [13.537, 12.588, 5.05], [8.501, 7.592, 3.861], [6.483, 9.93, 5.614], [11.967, 9.464, 4.636]], "Sb": [[1.434, 12.702, 2.153], [11.989, 12.337, 6.916], [8.658, 1.659, 10.091], [6.021, 12.759, 6.891], [9.925, 7.168, 0.268], [1.03, 9.356, 13.807], [13.598, 9.971, 8.965], [7.251, 12.746, 0.823], [11.043, 1.14, 7.416], [13.8, 4.195, 8.928], [10.301, 5.117, 6.391], [12.468, 11.819, 11.007], [11.202, 3.084, 13.377], [6.533, 1.145, 12.011], [6.686, 9.306, 9.837], [0.81, 3.63, 11.596], [4.803, 6.607, 0.733], [0.716, 12.231, 13.212], [10.609, 0.246, 3.01], [2.583, 1.71, 10.381], [4.477, 7.802, 6.383], [9.022, 6.269, 10.166], [5.21, 1.421, 7.75], [5.13, 5.093, 10.151], [9.395, 12.091, 10.154], [6.256, 12.168, 9.733], [9.598, 11.548, 5.456], [4.491, 2.727, 5.255], [3.048, 12.66, 11.516], [11.393, 4.887, 3.684], [10.454, 3.806, 10.683], [9.058, 2.587, 5.751], [13.129, 1.313, 12.281], [7.387, 3.216, 8.062], [11.036, 7.824, 11.551], [2.371, 3.219, 7.981], [1.23, 0.656, 6.947], [1.159, 9.385, 2.852]]}}, "run_times": ["melt and quench on a learned NEP in LAMMPS, and an anneal on PET-MAD-S 1.6, 6 runs (100 atoms): 1,055 to 1,118 s each on 4 vCPUs (AMD EPYC).", "r²SCAN+rVV10 relaxation in VASP, 6 runs (100 atoms): 286 to 1,461 s each on 16 vCPUs (AMD EPYC, Intel Xeon).", "r²SCAN response to a field in VASP, 3 runs (100 atoms): 1,315 to 5,783 s each on 16 vCPUs (AMD EPYC, Intel Xeon).", "r²SCAN+rVV10 elastic constants in VASP, 6 runs (100 atoms): 587 to 1,188 s each on 16 vCPUs (AMD EPYC, Intel Xeon).", "HSE06 levels in VASP, 4 runs (100 atoms): 130 to 217 s each on 16 vCPUs (AMD EPYC, Intel Xeon).", "r²SCAN optical spectrum in VASP, 4 runs (100 atoms): 365 to 644 s each on 16 vCPUs (AMD EPYC, Intel Xeon).", "r²SCAN response to a field in VASP, with no result: 106 s on 16 vCPUs (AMD EPYC).", "r²SCAN+rVV10 force constants in VASP, 2 runs (100 atoms): 745 to 936 s each on 16 vCPUs (AMD EPYC, Intel Xeon)."]}